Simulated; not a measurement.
{"formula": "Ni5PdTe8", "space_group": "F-43m", "property": "Bader charges", "method": {"name": "r²SCAN, with Bader's analysis of the density", "program": "our DFT code", "known_error": "In our tests on over 100 crystals, our DFT code's and VASP's mean charges of an element differed by 0.01 e in the median, and by about 0.3 e at most, in perchlorates, where our DFT code's match a calculation with all the electrons."}, "notes": ["Sites are numbered by element in the order of the structure's list, and are given only where an element's atoms differ by 0.05 e or more.", "A Bader charge is not an oxidation state: in a salt it's usually smaller, and in an alloy it also counts how the atoms share the space.", "Our own script averages the atoms' charges, and gives any maximum of the density on a bond between two like atoms of a non-metal or metalloid to those atoms.", "Electrons between the atoms, as in an electride, count as an atom's unless the density has a maximum there.", "The values leave out spin–orbit coupling."], "caution": "The crystal's structure or ground state is in some doubt; see the notes after the results.", "values": {"mean_charges_e": {"Ni": 0.1, "Pd": -0.27, "Te": -0.03}, "charges_of_unlike_sites_e": {"Ni1": 0.05, "Ni2": 0.11, "Te1": 0.05, "Te2": -0.1}, "mean_basin_volumes_Å3": {"Ni": 13.3, "Pd": 23.2, "Te": 27.9}}, "structure": {"cell": {"a": 10.774}, "sites": [["Ni", "4a", 0, 0, 0], ["Ni", "16e", 0.6254, 0.6254, 0.6254], ["Pd", "4c", 0.25, 0.25, 0.25], ["Te", "16e", 0.3881, 0.3881, 0.3881], ["Te", "16e", 0.8668, 0.8668, 0.8668]], "relaxed_in": "r²SCAN", "starting_structure": "a calculated one from the Alexandria database"}, "ground_state": {"method": "r²SCAN", "program": "our DFT code", "energy_above_hull_meV_per_atom": 4, "magnetic_order": "ferromagnetic", "kind_of_order_is_decided_in_this_method": false}, "notes_on_the_results": {"notes": ["The remaining notes are on the crystal's structure and ground state.", "The magnetic order is undecided, since the lowest states are too close to rank with confidence. DFT often gives a metal weak moments that the real one lacks, so this one's may not be real."]}, "run_times": {"this_property": ["Our DFT code, r²SCAN single point with Bader charges (14 atoms, 7×7×7 k-mesh, spin-polarised): 56 s on 16 vCPUs (AMD EPYC)."]}}